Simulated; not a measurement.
{"formula": "C5H13NO", "space_group": "P2_12_12_1", "property": "band gap", "method": {"name": "HSE06, without phonons or spin–orbit coupling, but for the values that name the coupling", "program": "dft", "known_error": "In our tests on crystals of molecules or rare-gas atoms, HSE06's gap was 2 to 4.6 eV narrower than our G₀W₀'s and 3.8 narrower than one measured band gap, though 0.3 above one edge of absorption."}, "notes": ["HSE06's band edges were sought on its k-mesh, at points where the ground state's bands lie at or near their edges, and where its own levels pointed to a narrower gap. So a place that symmetry doesn't fix is usually taken from those bands, and is only rough.", "Coordinates of k are in the reciprocal axes of the conventional cell."], "values": {"band_gap_eV": 6.99, "gap_type": "indirect", "valence_top_at": "near k = (0.36, 0, 0)", "conduction_bottom_at": "zone-boundary point k = (0, 0, 0.5)", "least_direct_gap_eV": 7.05, "least_direct_gap_at": "near k = (0.11, 0, 0)", "band_gap_with_spin_orbit_eV": 6.99}, "structure": {"cell": {"a": 4.688, "b": 8.506, "c": 14.836}, "sites": [["C", "4a", 0.1427, 0.245, 0.3512], ["C", "4a", 0.1549, 0.5284, 0.4021], ["C", "4a", 0.2233, 0.3086, 0.8833], ["C", "4a", 0.2161, 0.4839, 0.4999], ["C", "4a", 0.226, 0.5937, 0.8359], ["H", "4a", -0.0058, 0.6035, 0.8478], ["H", "4a", 0.0081, 0.8097, 0.6066], ["H", "4a", 0.0536, 0.5256, 0.0108], ["H", "4a", 0.0771, 0.0325, 0.1084], ["H", "4a", 0.0912, 0.7549, 0.1534], ["H", "4a", 0.084, 0.0592, 0.275], ["H", "4a", 0.1173, 0.4755, 0.7208], ["H", "4a", 0.1192, 0.3726, 0.5199], ["H", "4a", 0.1356, 0.5742, 0.5455], ["H", "4a", 0.1942, 0.2049, 0.4193], ["H", "4a", 0.1851, 0.7782, 0.4294], ["H", "4a", 0.2314, 0.3544, 0.204], ["H", "4a", 0.2636, 0.2692, 0.8145], ["O", "4a", 0.2437, 0.1364, 0.2865], ["N", "4a", 0.2197, 0.4537, 0.2421]], "relaxed_in": "r²SCAN+rVV10", "starting_structure": "a measured one from the Crystallography Open Database"}, "ground_state": {"method": "r²SCAN+rVV10", "program": "dft", "energy_above_hull_meV_per_atom": 81, "band_gap_eV": 5.84, "magnetic_order": "none"}, "notes_on_the_results": {"notes": ["Spin–orbit coupling doesn't change the gap in r²SCAN on this structure, and so is taken not to change HSE06's.", "The remaining notes are on the crystal's structure and ground state.", "Its volume ends 8% smaller than in the measured structure from which it began. The calculation leaves out thermal and zero-point expansion.", "Another structure of this formula, a measured one (COD 2208367) in space group P2_1/c, made of separate C₅H₁₁N and H₂O groups, lies 19 meV per atom below the crystal."]}, "run_times": {"this_property": ["HSE06 single point with band energies (80 atoms, 18 k-points, bands at 8 k-points): 52 s on 32 vCPUs (Intel Xeon).", "r²SCAN single point, 2 runs (80 atoms): 14 s (16 k-points) and 28 s (72 k-points) on 16 vCPUs (Intel Xeon).", "r²SCAN single point with band energies, 3 runs (80 atoms, 16 k-points): from 19 s (bands at 12 k-points) to 63 s (bands at 87 k-points) on 16 vCPUs (Intel Xeon), summing to 2.3 min.", "r²SCAN+SOC single point with band energies (80 atoms, 16 k-points, with a search for the band edges over many further k-points): 3.3 min on 16 vCPUs (Intel Xeon).", "Together these used 2.2 vCPU-hours.", "Of these, the runs added for a study of the band edges with spin–orbit coupling (methods run: r²SCAN, r²SCAN+SOC) used 1.7 vCPU-hours.", "A calculation may also rest on runs that weren't added for it."]}}